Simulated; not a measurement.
{"formula": "MgAu2Al3", "space_group": "Pmc2_1", "property": "relaxed structure and formation energy", "method": {"name": "r²SCAN", "program": "our DFT code", "known_error": "On alloys and other crystals with few anions or none in our tests, it missed measured formation enthalpies by 0.05 eV per atom and volumes by 1.5% on average. Its competing phases and elements may have used any of our builds. Put on one zero, their energies agreed within 0.13 meV per atom in nine of ten, but about one magnetic run in fifty ended in another state."}, "notes": ["A learned potential took the relaxation's first steps, and DFT finished it. No distortion of lower symmetry was looked for, except any that an order of spins or orbitals brings, so the crystal may be unstable against one.", "The values with spin–orbit coupling rest on a further run, with no atom moved. All the others leave it out. In our tests on six compounds, our DFT code and VASP differed by 0.01 eV per atom on average in the coupling's effect on the formation energy.", "The hull is built from a list of measured and predicted phases of these elements, in the same method. Most of those were relaxed by a learned potential and then loosely by DFT, which in a few left the potential's cell as it was.", "In our tests the cohesive energies of 22 transition metals missed by 0.4 eV per atom on average, and a compound carries its elements' errors in proportion.", "The states at the Fermi level are averaged over about 0.1 eV.", "A label such as Au1 counts that element's sites, in the structure's order.", "The formation energy is relative to hcp Mg, fcc Au and fcc Al.", "Our list of phases has no other structure of this formula, so none was compared."], "structure": {"cell": {"a": 3.997, "b": 8.041, "c": 6.483}, "sites": [["Mg", "2a", 0, 0.085, 0], ["Au", "2a", 0, 0.403, 0.2247], ["Au", "2b", 0.5, 0.1079, 0.6977], ["Al", "2a", 0, 0.2974, 0.6043], ["Al", "2b", 0.5, 0.2043, 0.3066], ["Al", "2b", 0.5, 0.4051, 0.9125]], "relaxed_in": "r²SCAN", "before_relaxation": {"source": "a calculated one from the Alexandria database", "space_group": "Pmc2_1", "cell": {"a": 3.957, "b": 8.107, "c": 6.666}, "sites": [["Mg", "2a", 0, 0.0851, 0], ["Au", "2a", 0, 0.3991, 0.2164], ["Au", "2b", 0.5, 0.1106, 0.7009], ["Al", "2a", 0, 0.3019, 0.5977], ["Al", "2b", 0.5, 0.1977, 0.3131], ["Al", "2b", 0.5, 0.4085, 0.9117]]}}, "values": {"formation_energy_eV_per_atom": -0.406, "energy_above_hull_meV_per_atom": 96, "cohesive_energy_eV_per_atom": 3.63, "band_gap_eV": 0.0, "states_at_fermi_level_per_eV_per_atom": 0.25, "unenhanced_sommerfeld_coefficient_mJ_per_K2_per_mol_of_atoms": 0.59, "density_g_per_cm3": 7.96, "volume_Å3_per_atom": 17.36, "magnetic_order": "none", "formation_energy_with_spin_orbit_eV_per_atom": -0.437, "band_gap_with_spin_orbit_eV": 0.0, "states_at_fermi_level_with_spin_orbit_per_eV_per_atom": 0.26, "dimensions_of_bonding": 3, "is_polar": true, "nearest_neighbours_Å": {"Au–Al": 2.53, "Mg–Au": 2.81}, "neighbours": {"Mg": "5 Au (2 at 2.81, 2 at 2.84 and 1 at 2.94 Å) and 8 Al at 2.98 to 3.31 Å", "Au1": "8 Al at 2.53 to 2.84 Å and 1 Mg at 2.94 Å", "Au2": "5 Al at 2.59 to 2.77 Å and 4 Mg (2 at 2.81 and 2 at 2.84 Å)", "Al1": "4 Au (1 at 2.53, 2 at 2.59 and 1 at 2.60 Å), 4 Al (2 at 2.88 and 2 at 2.96 Å) and 2 Mg at 3.08 and 3.15 Å", "Al2": "4 Au (3 at 2.61 and 1 at 2.65 Å), 4 Al (2 at 2.88, 1 at 3.02 and 1 at 3.22 Å) and 4 Mg (2 at 2.98 and 2 at 3.31 Å) [distorted cuboctahedron]", "Al3": "5 Au (1 at 2.77, 2 at 2.80 and 2 at 2.84 Å), 4 Al (2 at 2.96, 1 at 3.02 and 1 at 3.22 Å) and 2 Mg at 3.31 Å"}, "shortest_distances_of_other_pairs_Å": {"Mg–Mg": 3.52, "Au–Au": 3.6}, "lowest_mixture_of_other_formulas": [{"formula": "AuAl2", "space_group": "Fm-3m", "share_of_atoms": 0.5, "formation_energy_eV_per_atom": -0.483, "structure_is_from": "the Materials Project"}, {"formula": "MgAuAl", "space_group": "Pnma", "share_of_atoms": 0.5, "formation_energy_eV_per_atom": -0.521, "structure_is_by_analogy": true}], "energy_above_that_mixture_meV_per_atom": 96}, "notes_on_the_results": {"notes": ["No lower state came from starting with parallel spins."]}, "run_times": {"relaxation_and_ground_state": ["The learned potential PET-MAD, first guess at the structure, which DFT may not use (12 atoms): 16 s on 4 vCPUs (Intel Xeon).", "Our DFT code, r²SCAN single point, 5 runs (12 atoms): from 13 s (168 k-points, light settings) to 31 s (420 k-points) on 4 vCPUs, summing to 1.8 min.", "Our DFT code, r²SCAN relaxation, 2 runs (12 atoms): 15 s (200 k-points, 8 steps) and 24 s (420 k-points, 7 steps) on 16 vCPUs (AMD EPYC).", "Our DFT code, r²SCAN single point with band energies (12 atoms, 224 k-points, bands at 210 k-points): 16 s on 16 vCPUs (AMD EPYC).", "Our DFT code, r²SCAN single point with density of states (12 atoms, 108 k-points, 864-point k-mesh for the density of states): 12 s on 16 vCPUs (AMD EPYC).", "Our DFT code, r²SCAN+SOC single point with density of states (12 atoms, 108 k-points, 864-point k-mesh for the density of states): 44 s on 16 vCPUs (AMD EPYC).", "Together these used 38 vCPU-minutes."]}}